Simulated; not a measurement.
{"formula": "Sr2MnRhO6", "space_group": "I4/m", "property": "band gap", "method": {"name": "HSE06, without phonons or spin–orbit coupling", "program": "dft", "known_error": "In our tests HSE06 and r²SCAN disagreed on which magnets are half-metals, as on Co₂MnSi and Co₂FeSi, and we have no test of one spin's gap against measurement."}, "notes": ["HSE06 exaggerates a metal's splitting of the spins, and can make a half-metal of one that really has no such gap, or no moments.", "The calculation keeps the crystal's symmetry, so it could miss a gap that needs orbitals or charges to order, or atoms to pair.", "Spin–orbit coupling, which is left out, can open a gap in a partly filled 4d or 5d shell.", "An atomic sphere holds only a third to three quarters of a 4d or 5d ion's spin.", "The remaining notes are on the crystal's structure and ground state.", "r²SCAN+U can choose the wrong magnetic order, or give one to a crystal that really has none."], "caution": "The crystal's structure or ground state is in some doubt; see the notes after the results.", "structure": {"cell": {"a": 5.432, "c": 7.859}, "sites": [["Sr", "4d", 0, 0.5, 0.25], ["Mn", "2a", 0, 0, 0], ["Rh", "2b", 0, 0, 0.5], ["O", "4e", 0, 0, 0.2455], ["O", "8h", 0.2057, 0.283, 0]], "relaxed_in": "r²SCAN+U (U = 1.7 eV on Mn)", "starting_structure": "a calculated one from the Alexandria database"}, "values": {"band_gap_eV": 0.0, "sizes_of_the_largest_moments_within_atomic_spheres_μB": {"Mn": 2.55, "Rh": 0.55}}, "ground_state": {"method": "r²SCAN+U", "program": "dft", "energy_above_hull_meV_per_atom": 48, "band_gap_eV": 0.0, "magnetic_order": "ferromagnetic"}, "notes_on_the_results": {"notes": ["It is a half-metal in HSE06: the majority spin has a gap of 0.60 eV, with the Fermi level about 0.3 eV above the gap's lower edge.", "In r²SCAN+U it isn't a half-metal.", "The remaining notes are on the crystal's structure and ground state.", "The crystal comes out as a metal with its U, which suits insulators: a U favours moments, and an order of charges or orbitals that would open a gap can be missed.", "The ground state leaves out spin–orbit coupling, which is strong on Rh, and can change or remove the moments, and with them the order and any gap."]}, "run_times": {"this_property": ["HSE06 single point with band energies, 2 runs (10 atoms, 5×5×5 k-mesh, bands at 8 k-points, spin-polarised): 37 to 39 s each on 16 vCPUs (AMD EPYC).", "PBEsol+U single point, 8 runs (10 atoms, 3×3×3 k-mesh, spin-polarised): 6 to 8 s each on 4 vCPUs (AMD EPYC), summing to 57 s.", "PBEsol+U search for the lowest filling of the orbitals (10 atoms, 3×3×3 k-mesh, spin-polarised, light settings): 9 s on 4 vCPUs (AMD EPYC).", "Together these used 25 vCPU-minutes."]}}